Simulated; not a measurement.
{"reaction": "Co(acac)2 + NH3 → Co(NH2)(acac) + Hacac", "what": "Exchange of acac in bis(acetylacetonato)cobalt with NH3, in the gas", "ligands": {"acac": "acetylacetonato", "NH2": "amido"}, "about": "Each species is calculated as one uncharged molecule in vacuum, in its lowest form found, whatever its form in a real solid, liquid or vapour. Molecules are chosen to fill series, and some have never been made.", "series": ["Exchange of acac in M(acac)2 with NH3, in the gas", "Exchange of X in CoX2 with NH3, in the gas", "Exchange of acac in Co(acac)2 with a co-reactant, in the gas"], "method": {"program": "The DFT code, in Gaussian basis sets, with all electrons and scalar relativity (X2C).", "structures": "Shapes, conformers and spins were searched with the learned potential OrbMol-v2. The lowest few of each spin were then relaxed in PBE0-D3(BJ), which also gave the harmonic vibrations. That used x2c-TZVPPall on C and H, and the energies' basis on other atoms.", "energies": "Single points on those structures, each with a search for lower electronic states, in x2c-TZVPPall (quadruple zeta from K on) with added diffuse functions, and with no counterpoise correction. Open shells are unrestricted, and so is a singlet where that lowers it. Each species has the spin that is lowest in ωB97M-V, which is the main method. ωB97M(2) is a double hybrid. Its second-order term can fail badly for a partly filled d shell, above all in the first row.", "thermal_terms": "An ideal gas at 1 bar, of rigid rotors with PBE0-D3(BJ)'s unscaled harmonic vibrations. The entropy of modes under about 100 cm⁻¹ is damped by Grimme's formula. Only one conformer counts, so entropies and free energies of floppy molecules are rough. All the methods share these terms, and the spin–orbit shift.", "charges_and_bond_orders": "Intrinsic charges and spin populations come from the DFT code's own form of intrinsic atomic orbitals, and bond orders are Wiberg–Mayer indices in similar orbitals.", "spin_orbit_coupling": "Only degenerate radicals' first-order lowering is counted, from their PBE0 orbitals, or for a free atom from the DFT code's built-in PBE atom."}, "check_against_measurements": "This reaction counts as unchecked, as the check had too few cases like it. On 30 measured exchange enthalpies (nearly all the mean, per ligand, of replacing all of a centre's halides, methyls or hydrides with HF or water), ωB97M-V is off by a mean of 5 kJ/mol (11%), and passes the marks that were set beforehand.", "check_of_the_search": "Of 139 random reactions that were searched again, with 2.5 times the effort and other random starts, 0 of 263 species and 2 of 32 saddles came out over 4 kJ/mol lower. The largest fall in a barrier was 41 kJ/mol (13%). The reaction enthalpies moved by a mean of 0.1 kJ/mol (0.04%). That leaves out 1 whose repeat hadn't ended.", "products_less_reactants": {"enthalpy_at_298_K_kJ_per_mol": {"ωB97M-V": 156.1, "PBE0-D3(BJ)": 148.2, "r²SCAN-D4": 149.2, "ωB97M(2)": 159.0}, "agreement": "The 4 values agree on its sign. They span 11 kJ/mol, or 7% of ωB97M-V's.", "its_parts_kJ_per_mol": {"ωB97M-V electronic energy": 159.6, "spin–orbit shift": 0.0, "PBE0-D3(BJ) zero-point energy": -1.2, "heating to 298 K": -2.4}, "PBE0-D3(BJ)_entropy_at_298_K_J_per_mol_K": 66, "ωB97M-V_Gibbs_energy_at_1_bar_kJ_per_mol": {"298 K": 136, "500 K": 122, "700 K": 107}, "D3(BJ)_dispersion's_part_of_PBE0's_value_kJ_per_mol": 5.9}, "barrier": {"path": "One step, in the reactant's spin, in which one molecule of the co-reactant binds to the centre, and passes a hydrogen to the leaving ligand's donor atom. No other mechanism was searched, and one may be faster. Any complex of the two reactants isn't calculated here. Where a Lewis acid meets a base such as NH3 or H2O, the barrier from their complex can be higher by 100 kJ/mol or more.", "no_result": "In 32 tries the learned potential OrbMol-v2 found no saddle point that joins these reactants and products. That doesn't show that there is none."}, "species": [{"species": "Co(acac)2", "name": "bis(acetylacetonato)cobalt", "formula": "C10H14CoO4", "spin": "quartet", "⟨S²⟩_in_ωB97M-V": 3.758, "spins_tried": ["doublet", "quartet"], "electronic_energies_of_other_low_spins_over_this_one_kJ_per_mol": {"doublet": {"ωB97M-V": 42.2, "PBE0-D3(BJ)": 52.7, "r²SCAN-D4": 17.3, "ωB97M(2)": 10.4}}, "starts_relaxed": {"by the learned potential": 66, "by DFT, until clearly higher": 2}, "in_PBE0-D3(BJ)": {"bonds_to_the_centre": [{"ligand": "acac", "count": 2, "binds": "by 2 of its 2 possible donor atoms", "distances_Å": {"Co–O": [1.932, 1.932]}, "sum_of_those_bonds'_orders": 0.61, "ligand's_intrinsic_charge_e": -0.68}], "angles_degrees": {"O–Co–O": [96, 116, 117]}, "centre's_charge_e": {"intrinsic": 1.36, "Bader": 1.41}, "centre's_intrinsic_spin_population": 2.72, "dipole_moment_D": 0.0, "highest_filled_level_eV": -6.49, "orbital_gap_eV": 5.32, "zero_point_energy_kJ_per_mol": 593.3, "entropy_at_298_K_J_per_mol_K": 562, "strongest_harmonic_infrared_bands_[cm⁻¹,km/mol]": [[1448, 461], [1474, 150], [1504, 303], [1573, 862], [1636, 1092]], "atoms_Å": "Co 0.000 0.000 0.000; C -3.688 1.857 0.761; C -2.562 1.208 0.014; O -1.572 0.858 0.723; C -2.676 1.035 -1.371; C -1.719 0.449 -2.207; C -2.001 0.344 -3.675; O -0.600 -0.018 -1.836; H -3.310 2.741 1.278; H -4.049 1.169 1.528; H -4.513 2.141 0.112; H -3.585 1.387 -1.836; H -1.955 -0.706 -3.973; H -1.216 0.867 -4.227; H -2.970 0.756 -3.946; C 1.794 -3.329 1.826; C 1.615 -1.944 1.280; O 0.481 -1.707 0.767; C 2.676 -1.035 1.370; C 2.666 0.288 0.913; C 3.895 1.129 1.089; O 1.691 0.867 0.345; H 1.619 -4.052 1.027; H 1.038 -3.509 2.592; H 2.783 -3.488 2.249; H 3.585 -1.386 1.836; H 4.702 0.593 1.583; H 4.234 1.473 0.109; H 3.638 2.017 1.669"}}, {"species": "NH3", "name": "ammonia", "formula": "H3N", "smiles": "N", "spin": "singlet"}, {"species": "Co(NH2)(acac)", "name": "(acetylacetonato)(amido)cobalt", "formula": "C5H9CoNO2", "spin": "quartet", "⟨S²⟩_in_ωB97M-V": 3.76, "spins_tried": ["doublet", "quartet"], "electronic_energies_of_other_low_spins_over_this_one_kJ_per_mol": {"broken-symmetry doublet (a mixture of spins, with ⟨S²⟩ = 1.04 in ωB97M-V)": {"ωB97M-V": 62.9, "PBE0-D3(BJ)": 62.5, "r²SCAN-D4": 37.7, "ωB97M(2)": 34.9}}, "starts_relaxed": {"by the learned potential": 66, "by DFT, until clearly higher": 4}, "in_PBE0-D3(BJ)": {"bonds_to_the_centre": [{"ligand": "NH2", "count": 1, "distances_Å": {"Co–N": 1.817}, "bond_order": 0.75, "relaxed_force_constant_N_per_m": 333, "ligand's_intrinsic_charge_e": -0.57}, {"ligand": "acac", "count": 1, "binds": "by 2 of its 2 possible donor atoms", "distances_Å": {"Co–O": [1.931, 1.932]}, "sum_of_those_bonds'_orders": 0.57, "ligand's_intrinsic_charge_e": -0.69}], "angles_degrees": {"N–Co–O": [133], "O–Co–O": [94]}, "centre's_charge_e": {"intrinsic": 1.26, "Bader": 1.28}, "centre's_intrinsic_spin_population": 2.71, "dipole_moment_D": 2.73, "highest_filled_level_eV": -5.87, "orbital_gap_eV": 4.46, "zero_point_energy_kJ_per_mol": 359.8, "entropy_at_298_K_J_per_mol_K": 454, "strongest_harmonic_infrared_bands_[cm⁻¹,km/mol]": [[278, 122], [1447, 240], [1503, 142], [1574, 466], [1644, 502]], "atoms_Å": "Co 0.000 0.000 0.000; N 0.103 -1.538 0.963; H 0.951 -2.068 1.095; H -0.648 -1.992 1.457; C -1.085 1.551 -3.764; C -0.674 1.521 -2.324; O -0.476 0.368 -1.836; C -0.533 2.726 -1.626; C -0.155 2.839 -0.284; C -0.040 4.199 0.335; O 0.110 1.866 0.485; H -1.227 2.562 -4.138; H -2.013 0.987 -3.881; H -0.326 1.044 -4.363; H -0.727 3.640 -2.167; H -0.260 4.998 -0.369; H -0.725 4.264 1.183; H 0.970 4.328 0.730"}}, {"species": "Hacac", "name": "acetylacetone (enol)", "formula": "C5H8O2", "smiles": "CC(=O)/C=C(/C)O", "spin": "singlet"}], "run_times": ["search over shapes, conformers and spins, with the learned potential OrbMol-v2, 4 runs (4 to 29 atoms): 11 to 329 s each on 4 vCPUs (AMD EPYC).", "PBE0-D3(BJ) relaxations and vibrations, in the DFT code (29 atoms): 1,467 s on 16 vCPUs (AMD EPYC).", "single points in four functionals, with PBE0's charges and bond orders, in the DFT code, 2 runs (29 atoms): 414 to 550 s each on 16 vCPUs (AMD EPYC).", "PBE0-D3(BJ) relaxations and vibrations, in the DFT code, 2 runs (4 to 15 atoms): 7 to 47 s each on 4 vCPUs (AMD EPYC).", "single points in four functionals, with PBE0's charges and bond orders, in the DFT code, 2 runs (4 to 15 atoms): 15 to 66 s each on 4 vCPUs (AMD EPYC).", "PBE0-D3(BJ) relaxations and vibrations, in the DFT code (18 atoms): 1,689 s on 8 vCPUs (AMD EPYC).", "single points in four functionals, with PBE0's charges and bond orders, in the DFT code, 2 runs (18 atoms): 556 to 903 s each on 8 vCPUs (AMD EPYC).", "search for the saddle point, with the learned potential OrbMol-v2 (33 atoms): 1,503 s on 4 vCPUs (AMD EPYC)."]}